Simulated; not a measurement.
{"formula": "ZrF4", "space_group": "P2_1/c", "property": "point defect", "of": {"defect": "Cr on Zr's site"}, "method": {"name": "r²SCAN supercell at one k-point, searched from several starting structures in PBEsol, corrected for its size, and set against HSE06's band edges", "program": "VASP 6.6.1, with our DFT code for the band edges and the permittivity, and pydefect 0.10.1 for the correction", "known_error": "Twenty-nine levels of Ti to Cu, nearly all in tetrahedral semiconductors, were 0.2 eV from measured ones on average, but both in gaps of over 3.5 eV were 0.8 too high; formation energies were 0.5 eV off for Schottky and Frenkel pairs, nearly all in halides, and a like calculation of neutral oxygen vacancies was 0.8 eV off."}, "notes": ["Charges from +2 to −4 were calculated, in a supercell of 80 atoms whose images lie 10.1 Å apart. There, at one mean-value k-point, away from Γ, VASP relaxed 48 defect structures with PBEsol, and then, with r²SCAN, the best at each charge that the defect held. A relaxation stops, often at its first step in the second functional, once it is predicted to gain under 4 meV more in the first or 8 meV in the second, and that gain is counted. One that runs out of steps may have up to 50 meV left. The size correction (after Kumagai and Oba) uses a static permittivity of 8.7 to 12.4 by axis.", "Only the nearest neighbours are listed, so longer bonds may be left out.", "The remaining notes are on the crystal's structure and ground state.", "The measured crystal that matches it was made under high pressure, and may be only metastable at normal pressure.", "The gap of a halide in r²SCAN is typically 25 to 35% too narrow, by our tests."], "caution": "Some of these results are doubtful; see the notes after them.", "values": {"stable_charges": null, "transition_levels": null, "formation_energy_with_fermi_level_at_valence_band_top_eV": null, "formation_energy_with_fermi_level_in_mid_gap_eV": null}, "structure": {"cell": {"a": 5.589, "b": 5.602, "c": 7.98, "beta": 105.91}, "sites": [["Zr", "4e", 0.2117, 0.1666, 0.1698], ["F", "4e", 0.0053, 0.0399, 0.7086], ["F", "4e", 0.1414, 0.6578, 0.5213], ["F", "4e", 0.3131, 0.2405, 0.4522], ["F", "4e", 0.4827, 0.0423, 0.7348]], "relaxed_in": "r²SCAN", "starting_structure": "a measured one from the Crystallography Open Database"}, "ground_state": {"method": "r²SCAN", "program": "our DFT code", "energy_above_hull_meV_per_atom": 0, "magnetic_order": "none"}, "notes_on_the_results": {"notes": ["The band edges are HSE06's, by our DFT code, 7.8 eV apart. Aligned by the mean electrostatic potential, HSE06's valence-band top lies 1.06 eV below r²SCAN's, and its conduction-band bottom 0.49 eV above r²SCAN's, whose gap is 6.29 eV with the supercell's settings. Unless it is said below, a deep level stays put while those edges move, so its depth changes by that edge's shift.", "The defect's levels aren't settled, since at a charge of 0 and −4 a run didn't finish or didn't settle.", "The study goes on without counting those runs of the defect, so none of the numbers below is settled. That leaves no calculated state at a charge of −4, though one there may be stable. It may lie far lower, so any formation energy below may be far too high, and any charge beyond those that were calculated is a guess. As the Fermi level rises through the gap, the defect's charge goes from +2 to +1, then 0, then −1, then −2. (+2/+1) lies 1.19 eV above the valence-band top and 6.65 eV below the conduction-band bottom. (+1/0) lies 2.11 eV above the valence-band top and 5.73 eV below the conduction-band bottom. (0/−1) lies 3.45 eV above the valence-band top and 4.39 eV below the conduction-band bottom. (−1/−2) lies 6.54 eV above the valence-band top and 1.30 eV below the conduction-band bottom.", "At a charge of +2, with two unpaired electrons and 71% of the atoms' spin on one Cr and one F, it has 6 F at 1.71 to 1.84 Å, where Zr had 8 F at 2.04 to 2.21 Å (of which 2 F are now 2.73 to 2.87 Å away), and lies 0.4 Å off the site. At a charge of +1, with one unpaired electron and 86% of the atoms' spin on one Cr, it has 6 F at 1.70 to 1.86 Å, where Zr had 8 F at 2.04 to 2.21 Å (of which 2 F are now 2.65 Å away), and lies 0.3 Å off the site. At a charge of 0, with two unpaired electrons and 93% of the atoms' spin on one Cr, it has 6 F at 1.77 to 1.93 Å, where Zr had 8 F at 2.04 to 2.21 Å (of which 2 F are now 2.64 to 2.73 Å away), and lies 0.4 Å off the site. At a charge of −1, with three unpaired electrons and 97% of the atoms' spin on one Cr, it has 6 F at 1.89 to 2.14 Å, where Zr had 8 F at 2.04 to 2.21 Å (of which 2 F are now 2.64 to 2.78 Å away), and lies 0.4 Å off the site. At a charge of −2, with four unpaired electrons and 97% of the atoms' spin on one Cr, it has 6 F at 1.99 to 2.25 Å, where Zr had 8 F at 2.04 to 2.21 Å (of which 2 F are now 2.45 to 2.56 Å away).", "Formation energy, not settled: 1.00 eV with the Fermi level in mid-gap (−1.84 eV at the valence-band top and −4.23 eV at the conduction-band bottom), under the conditions of growth that favour the defect most, with chemical potentials, counted from the elements at 0 K, of −9.15 eV for Cr and −15.87 eV for Zr, in equilibrium with F₂ gas at 1000 K and 1 bar and solid CrF₃ from the Materials Project. Where the energy is below zero, the defect would form until it had moved the Fermi level.", "At a charge of 0 the defect can capture an electron from the conduction-band bottom, which frees 4.39 eV. Its luminescence isn't settled, since its levels aren't, so these numbers are only for information. The atoms then move, by 3.5 amu^½ Å in mass-weighted distance, and give 1.76 eV to phonons, so the emission peaks at 2.63 eV. Of that relaxation, 0.60 eV is the correction for the cell's size, mostly for the ions' polarisation beyond it. The motion and its forces are only those within the cell. By the forces that set off that motion, the phonons' mean energy is 60 meV, and so the Huang–Rhys factor is 29. That makes the band 0.77 eV wide at half its height in the cold, and 0.85 eV at 300 K. The two states' parabolas cross 0.98 eV up, which is the classical barrier to capture without light. Any error in HSE06's gap passes into these energies.", "At a charge of 0 and −2 at least one starting structure didn't settle, or rearranged the whole cell, and is left out. Where Cr has a partly filled d or f shell, its levels are less sure, since r²SCAN misplaces such a shell."]}, "run_times": {"this_property": ["Our DFT code, r²SCAN single point (20 atoms, 40 k-points): 8 s on 4 vCPUs (AMD EPYC).", "Our DFT code, HSE06 single point with band energies (20 atoms, 24 k-points, bands at 4 k-points): 82 s on 16 vCPUs (AMD EPYC).", "Our DFT code, r²SCAN single point with band energies (20 atoms, 90 k-points, bands at 4 k-points): 16 s on 4 vCPUs (AMD EPYC).", "Our DFT code, r²SCAN DFPT Γ-point phonons, permittivity and Born charges with their ground state (20 atoms, 40 k-points, further k-points of its own for the field's response): 41 s on 16 vCPUs (AMD EPYC).", "pydefect, finite-size charge corrections, 41 runs: 2 to 3 s each on 4 vCPUs, summing to 93 s.", "Its runs, timed or not, include those on the perfect crystal, and any on an element, but not those behind its hull of competing phases."]}}